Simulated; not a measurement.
{"film": "amorphous In–Ga oxide (In:Ga = 1:5)", "defect": "an oxygen vacancy", "method": "Plane-wave PAW DFT in VASP 6.6.1, with the potentials In_d, Ga_d_GW, Zn, O and H, at 450 eV, in a periodic amorphous cell of about 72 metal atoms, made self-consistent at the one k-point (¼, ¼, ¼). Each run begins with a rough one in PBEsol, which in a charged cell gives a BRMIX warning, as it starts from neutral atoms. Every run is a single point at a structure that r²SCAN relaxed in our DFT code, in a cell that a learned potential had quenched. A defect's structure is a minimum from a search about one site. It needn't be the lowest there, nor its charge the stable one. The cell has one defect for about 100 O, and a uniform background cancels any charge. Its O are matched to the perfect film's by the least movement, which also names any vacant site, and a distance from the defect is from the nearest of that site and its H. r²SCAN and LAK are meta-GGAs, and HSE06 is a screened hybrid. A hyperfine coupling, as ESR or ENDOR sees it, is between the cell's one unpaired electron and a nucleus, with the atoms at rest, scalar relativity and no spin–orbit coupling. It has an isotropic (Fermi contact) part and a dipolar one, and its principal values include both. The core's polarisation is included for O, and left out for the metals. The nuclear g-factors are 5.586 for ¹H, −0.758 for ¹⁷O, 1.231 for ¹¹⁵In, 1.344 for ⁶⁹Ga and 0.350 for ⁶⁷Zn, from PySCF's table. An atom's spin is that within its own sphere, so the atoms' spins add up to less than one, and H's small sphere holds only about 37% of a neutral H atom's. The spread is the share of the atoms over which the spin lies, by the participation ratio of their spins' sizes. The pattern's standard deviation is that in field of all the ESR lines together, resolved splittings included, from the couplings of all the cell's In, Ga and H, taken as those isotopes, over all directions, at a g of 2 and in a much greater field. It isn't one line's width, and where one nucleus gives most of it, ESR may see separate lines. In, Ga and Zn count as bonded to O within 2.65, 2.35 and 2.5 Å, and to H within 2.45, 2.2 and 2.25, and H to O within 1.3.", "film's_making": "The film is modelled by 8 cubic, periodic and stoichiometric cells of 180 atoms, with no surface and no hydrogen of their own. A learned potential cooled each from a melt, at 10 K/ps from 1,900 to 700 K, at no pressure. r²SCAN relaxed the cells to zero pressure, though a cube keeps a shear stress of about 1 GPa, and aged them: it put a vacancy (neutral, and +2) or a proton at each O, or a hydride beside each metal atom, relaxed, undid that and relaxed again, and kept any form that was over 0.04 eV lower with no O–O or metal–metal bond. A wider search can still find lower ones. A sputtered or ALD film isn't made so, and its structure may differ.", "known_errors": "Such a form is almost never the stable one, and many sites have none. Of about 2,100, 99% lay over the mean of the two neighbouring charges in HSE06, and a neutral H atom by 1.7 to 3.2 eV. In eight small radicals in r²SCAN, each element's largest principal values were on average within 3% of those of PySCF with all electrons. In another, whose spin lies in a p orbital of O, r²SCAN's isotropic part there was 50% too large, and HSE06's 4%. At a Zn with spin in its d shell, the core's term that is left out can exceed the isotropic coupling. In six defects' cells in r²SCAN, four k-points moved the largest isotropic coupling by at most 3%, though in three the gap closed, so a larger cell, which wasn't tried, might not hold the electron so. LAK's and HSE06's values are at r²SCAN's structure, and would differ at their own. No second code has repeated a film.", "lab_check": "Against the largest principal values at ten nuclei, of interstitial Zn in ZnSe, H in CaF₂, muonium in MgO and the radicals ZnH, GaO and InO, HSE06's median miss was 5%, with eight within 30%, which passes our bars of 15% and three quarters. r²SCAN's was 5%, and LAK's 6%. But the only Ga and In among them, in GaO and InO, were 46 and 68% too small in HSE06, 30 and 44% in r²SCAN, and 10 and 12% in LAK. We found no measured coupling of a vacancy, or in a film.", "series": "Hyperfine couplings: oxygen vacancies in amorphous In–Ga oxide (In:Ga = 1:5)", "cell": {"name": "cell 3, site 161", "atoms_with_no_defect": "In12 Ga60 O108", "side_Å": 13.06, "film's_density_g/cm³": 5.5}, "charge": "+1", "metals_about_the_vacant_site_in_the_perfect_film": "Ga3", "atoms_within_4_Å_of_the_defect_or_described_below,_by_their_numbers_in_this_cell,_xyz_in_Å": "the vacant site: 0.00 0.00 0.00; Ga 46: 1.26 -1.18 0.21; O 132: 0.13 -2.24 -0.89; O 80: 0.72 0.98 2.32; Ga 70: -1.12 -1.40 -1.99; Ga 18: -0.88 1.75 1.86; O 106: -0.61 2.67 0.38; O 157: -2.07 0.19 -1.95; O 81: 0.35 2.04 -2.14; O 129: 1.28 -2.10 1.90; O 112: -1.70 -1.96 1.74; Ga 56: 0.90 2.99 -0.62; O 109: 0.50 -0.80 -3.08; O 168: 2.69 -1.47 -1.04; Ga 64: -1.55 1.91 -2.25; O 91: -2.65 -2.10 -1.06; In 11: 2.64 1.78 1.67; O 78: -1.84 0.71 3.01; O 148: 3.22 -0.22 1.64; O 122: -3.54 0.23 0.81; O 83: 2.67 2.76 -0.26; Ga 21: 2.00 -1.80 -2.75; Ga 31: -0.31 -2.67 2.76; Ga 60: -3.00 -0.78 2.38; Ga 19: -3.73 -0.53 -1.02; Ga 12: 0.32 0.18 3.97; In 10: 0.57 -4.25 -1.42; In 3: 3.32 0.17 -5.18", "about_this_form": ["The perfect film here is a lower form of the cell, to which the search for this defect led."], "electrons": "one more than O²⁻, OH⁻, H⁻ and H₂ need", "spin's_spread": {"r²SCAN": 0.02, "LAK": 0.02, "HSE06": 0.018}, "atom_with_the_most_spin_in_its_sphere": {"r²SCAN": "Ga 46", "LAK": "Ga 46", "HSE06": "Ga 46"}, "nuclei,_which_are_any_H_and_the_atoms_with_the_most_spin_or_contact_density": [{"nucleus": "⁶⁹Ga of atom 46", "neighbours": "O at 1.90, 1.92 and 1.92 Å; nearest metal Ga at 3.11 Å", "from_the_defect_Å": 1.74, "in_the_perfect_film": "O at 1.90, 1.91, 1.91, 1.93 and 2.09 Å; nearest metal Ga at 2.89 Å", "moved_from_there_Å": 0.2, "spin_in_s,_p_and_d": {"r²SCAN": "0.201 0.115 0.001", "LAK": "0.206 0.113 0.000", "HSE06": "0.211 0.116 0.005"}, "isotropic_coupling_MHz": {"r²SCAN": 3987, "LAK": 4158, "HSE06": 4160}, "principal_values_MHz": {"r²SCAN": [3916, 3919, 4126], "LAK": [4083, 4084, 4308], "HSE06": [4087, 4089, 4304]}}, {"nucleus": "¹⁷O of atom 129", "neighbours_(and_how_many_O_each_metal_has)": "Ga at 1.90 Å (5 O), Ga at 1.91 Å (4 O), Ga at 1.92 Å (3 O)", "from_the_defect_Å": 3.11, "in_the_perfect_film": "Ga at 1.88 Å (5 O), Ga at 1.90 Å (5 O), Ga at 1.93 Å (4 O)", "moved_from_there_Å": 0.1, "spin_in_s,_p_and_d": {"r²SCAN": "0.006 0.041 0.000", "LAK": "0.006 0.044 0.000", "HSE06": "0.007 0.042 0.000"}, "isotropic_coupling_MHz": {"r²SCAN": -55.8, "LAK": -56.2, "HSE06": -58.8}, "principal_values_MHz": {"r²SCAN": [-47.1, -47.3, -73.1], "LAK": [-47.6, -47.7, -73.4], "HSE06": [-49.7, -50.0, -76.7]}}, {"nucleus": "¹⁷O of atom 168", "neighbours_(and_how_many_O_each_metal_has)": "Ga at 1.87 Å (4 O), Ga at 1.87 Å (4 O), Ga at 1.92 Å (3 O)", "from_the_defect_Å": 3.24, "in_the_perfect_film": "Ga at 1.84 Å (4 O), Ga at 1.87 Å (4 O), Ga at 1.91 Å (5 O)", "moved_from_there_Å": 0.14, "spin_in_s,_p_and_d": {"r²SCAN": "0.007 0.038 0.000", "LAK": "0.007 0.043 0.000", "HSE06": "0.008 0.039 0.000"}, "isotropic_coupling_MHz": {"r²SCAN": -66.8, "LAK": -67.4, "HSE06": -69.6}, "principal_values_MHz": {"r²SCAN": [-58.6, -58.8, -83.2], "LAK": [-58.9, -59.1, -84.3], "HSE06": [-61.2, -61.3, -86.2]}}, {"nucleus": "¹¹⁵In of atom 10", "neighbours": "O at 2.06, 2.08, 2.09, 2.12 and 2.17 Å; nearest metal Ga at 3.13 Å", "from_the_defect_Å": 4.52, "in_the_perfect_film": "O at 2.05, 2.06, 2.08, 2.09 and 2.18 Å; nearest metal Ga at 3.10 Å", "moved_from_there_Å": 0.06, "spin_in_s,_p_and_d": {"r²SCAN": "0.008 0.004 0.001", "LAK": "0.007 0.004 0.001", "HSE06": "0.008 0.004 0.001"}, "isotropic_coupling_MHz": {"r²SCAN": 244, "LAK": 206, "HSE06": 215}, "principal_values_MHz": {"r²SCAN": [239, 240, 254], "LAK": [200, 201, 216], "HSE06": [210, 210, 226]}}, {"nucleus": "⁶⁹Ga of atom 21", "neighbours": "O at 1.84, 1.86, 1.87 and 1.88 Å; nearest metal Ga at 3.09 Å", "from_the_defect_Å": 3.85, "in_the_perfect_film": "O at 1.84, 1.87, 1.87 and 1.89 Å; nearest metal Ga at 3.09 Å", "moved_from_there_Å": 0.06, "spin_in_s,_p_and_d": {"r²SCAN": "0.002 0.001 0.000", "LAK": "0.002 0.000 0.000", "HSE06": "0.002 0.001 0.000"}, "isotropic_coupling_MHz": {"r²SCAN": 41.7, "LAK": 34.4, "HSE06": 35.3}, "principal_values_MHz": {"r²SCAN": [40.4, 41.3, 43.3], "LAK": [33.2, 34.0, 36.1], "HSE06": [34.1, 35.0, 36.9]}}, {"nucleus": "¹¹⁵In of atom 3", "neighbours": "O at 2.00, 2.08, 2.08, 2.09 and 2.64 Å; nearest metal Ga at 3.10 Å", "from_the_defect_Å": 6.16, "in_the_perfect_film": "O at 2.03, 2.05, 2.08 and 2.09 Å; nearest metal Ga at 3.12 Å", "moved_from_there_Å": 0.11, "spin_in_s,_p_and_d": {"r²SCAN": "0.001 0.000 0.000", "LAK": "0.001 0.000 0.000", "HSE06": "0.001 0.000 0.000"}, "isotropic_coupling_MHz": {"r²SCAN": 38.8, "LAK": 28.4, "HSE06": 23.6}, "principal_values_MHz": {"r²SCAN": [38.5, 38.8, 39.0], "LAK": [28.2, 28.5, 28.7], "HSE06": [23.3, 23.6, 23.8]}}], "ESR_pattern's_standard_deviation_mT": {"whole": {"r²SCAN": 161.5, "LAK": 167.6, "HSE06": 167.8}, "without_the_nucleus_that_adds_most": {"r²SCAN": 26.5, "LAK": 22.0, "HSE06": 22.8}}, "run_times": ["r²SCAN single point with spin, and hyperfine couplings, in VASP (179 atoms): 1,666 s on 16 vCPUs (AMD EPYC).", "LAK single point with spin, and hyperfine couplings, in VASP (179 atoms): 1,626 s on 16 vCPUs (Intel Xeon).", "HSE06 single point with spin, and hyperfine couplings, in VASP (179 atoms): 5,961 s on 32 vCPUs (AMD EPYC)."]}